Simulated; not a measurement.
{"formula": "Ca2Pt3AlSi4", "space_group": "P-4m2", "property": "orbital make-up of the electronic states", "method": {"name": "r²SCAN, with Löwdin's projections of the states", "program": "our DFT code", "known_error": "In our tests on 61 crystals, our DFT code and VASP agreed within 0.05 eV on a centre and 1 point on a share nine times in ten, but another choice of orbitals often changes a share by 10 to 60% of itself, and typically moves a centre by 0.1 eV, or by 0.3 for an early metal's d and 0.7 for a metal's p."}, "notes": ["Our DFT code projects the states on free atoms' orbitals, made orthogonal by Löwdin's method, and our own script averages over energy, so counts and shares are approximate.", "A shell's centre is the mean energy of the middle 80% of its filled states, over all its element's atoms, and its marks are the means around their 10% and 90% points. Its count includes its share of the bonds, so a formally empty shell has one too.", "Energies are from the Fermi level, and states are counted down to −12 eV, or −17 for Al 3p and Si 3p. A shell may have gaps between its marks, so its centre is a mean and needn't be a level. Weight in a distant band can pull a mark far out, and the centre too.", "Densities of states are of both spins, and are converged to about 5%, except beside narrow peaks and in dips. Those at the Fermi level are averaged over about 0.1 eV, so beside a steep edge they take in its tail.", "The rest of the states lies in shells that aren't named, such as most elements' outer s, or in no orbital, as between the atoms. Most metals' empty p shells aren't projected on, so their neighbours' counts and shares take in part of that weight.", "The empty d shell of Ca is projected on for the shares, and not for the counts.", "The d shell of Ca is wide enough to take in part of the neighbours' states, so its weight at the Fermi level can be too high.", "These states are calculated without spin–orbit coupling, which would split Pt 5d."], "values": {"filled_shells": {"Pt 5d": {"electrons_per_atom": 9.0, "centre_eV": -4.37, "lower_mark_eV": -6.4, "upper_mark_eV": -2.1}, "Al 3p": {"electrons_per_atom": 2.3, "centre_eV": -4.51, "lower_mark_eV": -9.3, "upper_mark_eV": -1.0}, "Si 3p": {"electrons_per_atom": 3.1, "centre_eV": -3.82, "lower_mark_eV": -7.4, "upper_mark_eV": -0.6}}, "states_at_the_fermi_level_per_eV_per_atom": 0.35, "mean_states_per_eV_per_atom_in_ranges_from_the_fermi_level": {"−1.5 to 0 eV": 0.44, "−0.3 to 0 eV": 0.38, "0 to 0.3 eV": 0.29, "0 to 1.5 eV": 0.25}, "shares_at_the_fermi_level_percent": {"Si 3p": 43, "Pt 5d": 20, "Ca 3d": 16, "Al 3p": 5, "the rest": 17}, "states_at_the_fermi_level_per_eV_per_atom_of_its_element": {"Ca 3d": 0.28, "Pt 5d": 0.23, "Al 3p": 0.16, "Si 3p": 0.38}}, "structure": {"cell": {"a": 4.106, "c": 10.365}, "sites": [["Ca", "2g", 0, 0.5, 0.2528], ["Pt", "1a", 0, 0, 0], ["Pt", "2g", 0, 0.5, 0.6241], ["Al", "1b", 0.5, 0.5, 0], ["Si", "1c", 0.5, 0.5, 0.5], ["Si", "1d", 0, 0, 0.5], ["Si", "2g", 0, 0.5, 0.8561]], "relaxed_in": "r²SCAN", "starting_structure": "a calculated one from the Alexandria database"}, "ground_state": {"method": "r²SCAN", "program": "our DFT code", "energy_above_hull_meV_per_atom": 20, "magnetic_order": "none"}, "notes_on_the_results": {"notes": ["Within 1.5 eV of the Fermi level the density of states, per eV and atom and averaged over about 0.1 eV, is highest (0.50) at −0.80 eV. Within 1.5 eV of the Fermi level it is lowest (0.19) at +1.45 eV."]}, "run_times": {"this_property": ["Our DFT code, r²SCAN single point with density of states, 2 runs (10 atoms, 324 k-points, 1,792-point k-mesh for the density of states): 21 to 27 s each on 16 vCPUs (AMD EPYC).", "Of these, the runs added for the analysis of the shells (methods run: r²SCAN) used 5.6 vCPU-minutes.", "Of these, the runs added for the analysis of the Fermi level (methods run: r²SCAN) used 7.2 vCPU-minutes.", "A calculation may also rest on runs that weren't added for it."]}}